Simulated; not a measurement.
{"formula": "RbKPb2As2", "space_group": "P3m1", "property": "relaxed structure and formation energy", "method": {"name": "r²SCAN+rVV10", "program": "our DFT code"}, "notes": ["A learned potential took the relaxation's first steps, and DFT finished it. No distortion of lower symmetry was looked for, except any that an order of spins or orbitals brings, so the crystal may be unstable against one.", "The values with spin–orbit coupling rest on a further run, with no atom moved. All the others leave it out. In our tests on six compounds, our DFT code and VASP differed by 0.01 eV per atom on average in the coupling's effect on the formation energy.", "The hull is built from a list of measured and predicted phases of these elements, in the same method. Most of those were relaxed by a learned potential and then loosely by DFT, which in a few left the potential's cell as it was.", "Without spin–orbit coupling, which lowers free atoms of Tl, Pb, Bi and Po, the cohesive energy is too high.", "A label such as Pb1 counts that element's sites, in the structure's order.", "The formation energy is relative to bcc Rb, bcc K, fcc Pb and grey As.", "Our list of phases has no other structure of this formula, so none was compared.", "Its two gaps alone don't show whether spin–orbit coupling has inverted the bands.", "Without spin–orbit coupling, the gap in r²SCAN+rVV10 of a compound of Pb, Bi or Po can be far wider than the real one, as it is in PbTe and Bi₂Te₃.", "With spin–orbit coupling a gap in r²SCAN+rVV10 is usually too narrow, unless the bands are inverted, so it needn't be nearer the real one than the gap without."], "caution": "Some of these results are doubtful; see the notes after them.", "values": {"formation_energy_eV_per_atom": -0.457, "energy_above_hull_meV_per_atom": 0, "cohesive_energy_eV_per_atom": 2.8, "band_gap_eV": 0.56, "gap_is_direct": false, "least_direct_gap_eV": 0.75, "density_g_per_cm3": 5.68, "volume_Å3_per_atom": 33.54, "magnetic_order": "none", "formation_energy_with_spin_orbit_eV_per_atom": -0.442, "band_gap_with_spin_orbit_eV": 0.35, "least_direct_gap_with_spin_orbit_eV": 0.44, "dimensions_of_bonding": 3, "is_polar": true, "nearest_neighbours_Å": {"Pb–As": 2.82, "K–As": 3.24, "Rb–As": 3.35}, "neighbours": {"Rb": "3 As at 3.35 Å [RbAs₃, with angles of 79°; 1 more As at 4.24 Å]", "K": "3 As at 3.24 Å [KAs₃, with angles of 83°; 1 more As at 4.05 Å]", "Pb1": "3 As at 2.82 Å [PbAs₃ trigonal pyramid]", "Pb2": "3 As at 2.82 Å [PbAs₃ trigonal pyramid]", "As1": "3 Pb at 2.82 Å and 3 K at 3.24 Å [AsPb₃K₃ octahedron, angles 83 to 99°]", "As2": "3 Pb at 2.82 Å and 3 Rb at 3.35 Å [AsPb₃Rb₃ octahedron, angles 79 to 99°]"}, "shortest_distances_of_other_pairs_Å": {"K–Pb": 3.66, "Rb–Pb": 3.8}, "lowest_mixture_of_other_formulas": [{"formula": "KPbAs", "space_group": "P6_3mc", "share_of_atoms": 0.5, "formation_energy_eV_per_atom": -0.46, "structure_is_by_analogy": true}, {"formula": "RbPbAs", "space_group": "P6_3mc", "share_of_atoms": 0.5, "formation_energy_eV_per_atom": -0.453, "structure_is_from": "Alexandria"}], "energy_above_that_mixture_meV_per_atom": 0}, "structure": {"cell": {"a": 4.286, "c": 12.649}, "sites": [["Rb", "1a", 0, 0, 0], ["K", "1b", "1/3", "2/3", 0.5006], ["Pb", "1c", "2/3", "1/3", 0.2283], ["Pb", "1c", "2/3", "1/3", 0.7143], ["As", "1a", 0, 0, 0.3354], ["As", "1b", "1/3", "2/3", 0.8209]], "relaxed_in": "r²SCAN+rVV10", "before_relaxation": {"source": "a calculated one from the Open Quantum Materials Database", "space_group": "P3m1", "cell": {"a": 4.382, "c": 12.955}, "sites": [["Rb", "1a", 0, 0, 0], ["K", "1b", "1/3", "2/3", 0.4969], ["Pb", "1c", "2/3", "1/3", 0.2293], ["Pb", "1c", "2/3", "1/3", 0.7207], ["As", "1a", 0, 0, 0.334], ["As", "1b", "1/3", "2/3", 0.8253]]}}, "notes_on_the_results": {"notes": ["With a gap as narrow as this crystal's, r²SCAN+rVV10 can put the wrong valley lowest, as it does in Ge.", "Through its 3 As, each Pb shares corners with 6 Pb (Pb–As–Pb 99°). That count leaves out Rb and K.", "The strongest bonds, judged by their lengths, form a three-dimensional network only if contacts that aren't among the listed neighbours are counted too, of which the shortest is K–Pb at 3.66 Å.", "No moments survive from a start with parallel spins.", "The band gap is indirect, from a point near k = (0.06, 0.04, 0) to Γ. At their nearest, the two edges' k-points lie 0.15 Å⁻¹ apart. The least direct gap lies at a point near k = (0.04, 0, 0). Here k is in the reciprocal axes of the conventional cell."], "on_the_method": {"known_error": "On compounds with a large volume per atom in our tests, it missed measured formation enthalpies by 0.06 eV per atom and volumes by 1.7% on average. Its competing phases and elements may have used any of our builds. Put on one zero, their energies agreed within 0.13 meV per atom in nine of ten, but about one magnetic run in fifty ended in another state."}}, "run_times": {"relaxation_and_ground_state": ["The learned potential PET-MAD, first guess at the structure, which DFT may not use (6 atoms): 11 s on 4 vCPUs (Intel Xeon).", "Our DFT code, r²SCAN+rVV10 single point, 3 runs (6 atoms): from 11 s (72 k-points) to 18 s (54 k-points, spin-polarised) on 4 vCPUs (Intel Xeon), summing to 44 s.", "Our DFT code, r²SCAN+rVV10 relaxation (6 atoms, 144 k-points, 6 steps): 29 s on 4 vCPUs (Intel Xeon).", "Our DFT code, r²SCAN+rVV10 single point with band energies (6 atoms, 144 k-points, bands at 123 k-points): 10 s on 16 vCPUs (Intel Xeon).", "Our DFT code, r²SCAN+rVV10 single point with band energies, 3 runs (6 atoms, 144 k-points): from 11 s (bands at 36 k-points) to 13 s (bands at 15 k-points) on 4 vCPUs (Intel Xeon), summing to 37 s.", "Our DFT code, r²SCAN+rVV10+SOC single point with band energies, 2 runs (6 atoms, 72 k-points): 8 s (bands at 11 k-points) and 9 s (with a search for the band edges over many further k-points) on 16 vCPUs (Intel Xeon).", "Together these used 15 vCPU-minutes."]}}